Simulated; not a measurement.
{"formula": "ZnFeF5", "space_group": "P2_1/c", "property": "band gap and magnetic moments under pressure", "method": {"name": "r²SCAN+U (U = 2.5 eV on Fe), from cells of slightly less and more volume with the shape and atoms relaxed, at 0 K", "program": "dft", "known_error": "In our tests of r²SCAN on nine mostly stiff crystals without moments, the gap's dE/d ln V was on average 1.0 eV from the measured one and its dE/dP 7 meV per GPa, though a soft crystal's error per GPa can be many times that, and those tests say nothing of a magnet's slopes."}, "notes": ["The remaining notes are on the crystal's structure and ground state.", "In our tests on five chlorides and bromides, the gap in r²SCAN with a U was up to 1.5 eV too narrow. We have tested no fluoride, whose gap may be several eV too narrow.", "r²SCAN+U can choose the wrong magnetic order, or give one to a crystal that really has none."], "caution": "Some of these results are doubtful; see the notes after them.", "structure": {"cell": {"a": 5.102, "b": 9.712, "c": 7.465, "beta": 108.78}, "sites": [["Zn", "4e", -0.0092, -0.0063, 0.2763], ["Fe", "4e", 0.407, 0.2394, 0.1246], ["F", "4e", 0.1018, 0.1152, 0.1019], ["F", "4e", 0.1537, 0.108, 0.5177], ["F", "4e", 0.2763, 0.6439, 0.8333], ["F", "4e", 0.3603, 0.5874, 0.2794], ["F", "4e", 0.3619, 0.1931, 0.8618]], "relaxed_in": "r²SCAN+U (U = 2.5 eV on Fe)", "starting_structure": "a calculated one from the Alexandria database"}, "values": {"gap_slope_with_pressure_meV_per_GPa": -101, "gap_slope_with_log_volume_eV": 2.47, "least_direct_gap_slope_with_log_volume_eV": 2.45, "log_moment_slope_with_log_volume": -0.09, "hydrostatic_bulk_modulus_GPa": 24.4}, "ground_state": {"method": "r²SCAN+U", "program": "dft", "energy_above_hull_meV_per_atom": 54, "band_gap_eV": 3.38, "magnetic_order": "antiferromagnetic"}, "notes_on_the_results": {"notes": ["With 2% less and more volume (steps of 0.02 in ln V), and the shape and atoms relaxed, in the same magnetic order, the pressure changes by +0.63 and −0.35 GPa, which is a bulk modulus of 24.4 GPa. Each 1% of volume changes a by 0.54%, b by 0.08% and c by 0.26%, and the angles too.", "The r²SCAN+U gap changes by −48 meV when squeezed and by +51 meV when stretched, so dE/d ln V is 2.47 eV and dE/dP is −101.3 meV per GPa.", "The least direct gap changes by −48 meV when squeezed and by +50 meV when stretched, so its dE/d ln V is 2.45 eV and its dE/dP is −100.3 meV per GPa.", "The integral of the spin density's size, which is 0.70 μB per atom, changes by +0.17% when squeezed and by −0.18% when stretched, so d ln m/d ln V is −0.09.", "Its elastic constants give a hydrostatic bulk modulus of 22.7 GPa instead, so the modulus and any slopes are rough."]}, "run_times": {"this_property": ["r²SCAN+U relaxation in a fixed cell, 9 runs (56 atoms, 60 k-points, spin-polarised): from 53 s to 2.3 min (both of those: 3 steps) on 16 vCPUs, summing to 16 min.", "r²SCAN+U single point with band energies, 3 runs (56 atoms, 60 k-points, bands at 23 k-points, spin-polarised): 50 s to 3.0 min each on 16 vCPUs, summing to 4.6 min.", "Together these used 5.4 vCPU-hours."]}}